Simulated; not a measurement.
{"formula": "BaRhAg2In4", "space_group": "R-3m", "property": "Bader charges", "method": {"name": "r²SCAN, with Bader's analysis of the density", "program": "our DFT code", "known_error": "In our tests on over 100 crystals, our DFT code's and VASP's mean charges of an element differed by 0.01 e in the median, and by about 0.3 e at most, in perchlorates, where our DFT code's match a calculation with all the electrons."}, "notes": ["Sites are numbered by element in the order of the structure's list, and are given only where an element's atoms differ by 0.05 e or more.", "A Bader charge is not an oxidation state: in a salt it's usually smaller, and in an alloy it also counts how the atoms share the space.", "Our own script averages the atoms' charges, and gives any maximum of the density on a bond between two like atoms of a non-metal or metalloid to those atoms.", "Electrons between the atoms, as in an electride, count as an atom's unless the density has a maximum there."], "values": {"mean_charges_e": {"Ba": 1.25, "Rh": -0.82, "Ag": -0.47, "In": 0.13}, "charges_of_unlike_sites_e": {"In1": 0.42, "In2": -0.17}, "mean_basin_volumes_Å3": {"Ba": 31.1, "Rh": 20.1, "Ag": 23.3, "In": 24.2}}, "structure": {"cell": {"a": 4.648, "c": 31.235}, "sites": [["Ba", "3a", 0, 0, 0], ["Rh", "3b", 0, 0, 0.5], ["Ag", "6c", 0, 0, 0.2325], ["In", "6c", 0, 0, 0.1378], ["In", "6c", 0, 0, 0.4088]], "relaxed_in": "r²SCAN", "starting_structure": "a calculated one from the Alexandria database"}, "ground_state": {"method": "r²SCAN", "program": "our DFT code", "energy_above_hull_meV_per_atom": 96, "magnetic_order": "none"}, "run_times": {"this_property": ["Our DFT code, r²SCAN single point with Bader charges (8 atoms, 578 k-points): 37 s on 4 vCPUs (Intel Xeon)."]}}